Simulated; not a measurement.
{"formula": "Mg3AlSn2", "space_group": "Cmmm", "property": "electric field gradients and quadrupole couplings", "method": {"name": "r²SCAN", "program": "dft", "known_error": "In our tests on 74 crystals, 83 quadrupole couplings of various elements lay typically 10% from the measured ones, and within 25% four times in five, though small ones can be far off."}, "notes": ["The gradients are for atoms at rest. Vzz is the tensor's principal value of largest size. A coupling is the size of eQVzz/h, for the isotope's tabulated quadrupole moment Q (Stone, IAEA, INDC(NDS)-0833, 2021). A site's number counts its element's sites in the structure's order.", "Spin–orbit coupling is left out, which can move the gradients at and beside Sn. In our tests it moved some heavy elements' by next to nothing, and Bi's in Bi₂Se₃ by over half.", "The remaining notes are on the crystal's structure and ground state.", "r²SCAN puts grey tin, the reference for Sn, about 0.1 eV per atom too far below white tin, the metal (against the real difference in Mehl et al., arXiv:2010.07168). So a metal's formation energy can be about 0.1 eV too high for each Sn atom, as our fit to measured intermetallics also finds, with a wide scatter. That changes its energy above the hull only where elemental Sn is a competing phase."], "caution": "Some of these results are doubtful; see the notes after them.", "values": {"sites": {"Mg1": {"Vzz_1e21_V_per_m2": 0.22, "asymmetry": 0.7, "isotope": "25Mg", "quadrupole_coupling_size_MHz": 1.05, "highest_NQR_line_MHz": 0.293}, "Mg2": {"Vzz_1e21_V_per_m2": -0.07, "asymmetry": 0.05, "isotope": "25Mg", "quadrupole_coupling_size_MHz": 0.316, "highest_NQR_line_MHz": 0.095}, "Al": {"Vzz_1e21_V_per_m2": -0.8, "asymmetry": 0.31, "Vzz_axis": "along c", "isotope": "27Al", "quadrupole_coupling_size_MHz": 2.82, "highest_NQR_line_MHz": 0.831}, "Sn": {"Vzz_1e21_V_per_m2": -10.5, "asymmetry": 0.4}}}, "structure": {"cell": {"a": 4.443, "b": 13.681, "c": 4.295}, "sites": [["Mg", "2a", 0, 0, 0], ["Mg", "4i", 0, 0.3362, 0], ["Al", "2c", 0.5, 0, 0.5], ["Sn", "4j", 0, 0.1568, 0.5]], "relaxed_in": "r²SCAN", "starting_structure": "a calculated one from the Alexandria database"}, "ground_state": {"method": "r²SCAN", "program": "dft", "energy_above_hull_meV_per_atom": 147, "magnetic_order": "none"}, "notes_on_the_results": {"notes": ["By Löwdin's projections, Al's p orbital along the axis of Vzz holds 1.12 electrons, and the two across it 0.81 each on average. These counts move charge from anions to cations, so they compare only between sites with like neighbours, and to about 0.03 electron. In our tests such counts followed large changes of a gradient, but not always those of about 10%.", "At Mg1, Mg2 and Sn, a coarser mesh of k-points may change the gradient by up to a quarter, or by 0.04 × 10²¹ V/m² where it is small."]}, "run_times": {"this_property": ["r²SCAN single point with electric field gradients, 2 runs (6 atoms): 10 s (1,536 k-points) and 11 s (3,200 k-points) on 16 vCPUs (AMD EPYC).", "r²SCAN single point (6 atoms, 672 k-points): 21 s on 4 vCPUs (Intel Xeon).", "Together these used 7.0 vCPU-minutes."]}}